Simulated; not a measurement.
{"material": "ZrSe₂ on MoSeTe", "family": "stacked monolayers of transition-metal dichalcogenides", "design": {"first": "MoSeTe", "second": "ZrSe2"}, "what": "The band offsets of one monolayer on another. The barrier for an electron is the second sheet's conduction edge less the first's, and for a hole the first's valence edge less the second's. Where a sheet's two faces are of different elements, the one named last faces the other sheet. A polar sheet's free structure may be given either way up. No sheet's stability was tested. Structures are Cartesian, in Å.", "method": "Each free sheet is relaxed in r²SCAN+rVV10 within its structure type, after a rough relaxation in PBEsol. Its band edges against the vacuum are HSE06's, with r²SCAN's shift by spin–orbit coupling. A slightly strained common cell, relaxed in r²SCAN+rVV10, adds the dipole that joining makes. It stands for a twisted or incommensurate stack, on which the spacing and binding depend. The sheets' mixing of states and screening of each other are left out, as are excitons, and an alloy is one ordered cell. All is in VASP, without spin polarisation.", "check_against_measurements": {"summary": "Five measured barriers for electrons, all between dichalcogenides of Mo, W or Pt, were missed by 0.07 eV on average, and the difference between two that share a sheet by 0.13 eV, against 0.29 for predicting no change. Three are differences of excitons' energies that neglect their binding, so are probably too small (Baranowski 2017, Catanzaro 2023, Zhao 2024), one is converted from a valence offset (Li 2021, with Goryca 2019's gaps), and the only one from tunnelling spectra was missed by 0.26 eV (Zhang 2025). No polar sheet, no sheet of Zr, Hf or Pd, and no gap or binding energy was checked.", "properties": {"barrier for electrons": {"bar": "missed, with only five measured junctions and four independent changes, where it asks for six of each (their error in a change was 0.13 eV, against 0.29 for predicting none)", "least_change_taken_as_resolved": "0.3 eV"}}, "failed": {"barrier for holes": "an error in a change of 1.12 eV, against a bar of 0.35 and 1.07 for predicting no change, mostly through three doubtful measurements among nine"}}, "caution": "Some of these results are doubtful; see the notes after them.", "first": {"name": "MoSeTe", "formula": "MoTeSe", "structure_type": "trigonal prisms, like MoS₂", "edges_against_the_facing_vacuum_eV": {"r2SCAN": {"valence": -4.926, "conduction": -3.547}, "HSE06": {"valence": -5.104, "conduction": -3.388}, "HSE06_with_spin_orbit_shift": {"valence": -4.988, "conduction": -3.395}}, "edges_in_this_cell's_zone": ["K", "K"], "gap_eV": 1.592, "least_direct_gap_eV": 1.592, "vacuum_rise_from_far_to_facing_side_eV": -0.82, "before_relaxing": {"symbols": ["Se", "Mo", "Te"], "cell": [[3.3536, 0.0, 0.0], [-1.6768, 2.904303, 0.0], [0.0, 0.0, 17.613473]], "positions": [[-0.0, 1.936202, 7.0], [0.0, 0.0, 8.674731], [-0.0, 1.936202, 10.613473]]}, "relaxed": {"symbols": ["Se", "Mo", "Te"], "cell": [[3.423682, 0.0, 0.0], [-1.711841, 2.964995, 0.0], [0.0, 0.0, 17.458476]], "positions": [[-0.0, 1.976664, 7.0], [-0.0, 0.0, 8.606471], [-0.0, 1.976664, 10.458476]]}}, "second": {"name": "ZrSe2", "formula": "ZrSe2", "structure_type": "octahedra, like CdI₂", "edges_against_the_facing_vacuum_eV": {"r2SCAN": {"valence": -5.984, "conduction": -5.126}, "HSE06": {"valence": -6.212, "conduction": -4.981}, "HSE06_with_spin_orbit_shift": {"valence": -6.053, "conduction": -4.978}}, "edges_in_this_cell's_zone": ["Γ", "M"], "gap_eV": 1.075, "least_direct_gap_eV": 1.757, "vacuum_rise_from_far_to_facing_side_eV": -0.0, "before_relaxing": {"symbols": ["Se", "Zr", "Se"], "cell": [[3.8896, 0.0, 0.0], [-1.9448, 3.368492, 0.0], [0.0, 0.0, 17.069465]], "positions": [[0.0, 2.245662, 7.0], [0.0, 0.0, 8.534733], [1.9448, 1.122831, 10.069465]]}, "relaxed": {"symbols": ["Se", "Zr", "Se"], "cell": [[3.796468, 0.0, 0.0], [-1.898234, 3.287837, 0.0], [0.0, 0.0, 17.132523]], "positions": [[-0.0, 2.191892, 7.0], [-0.0, 0.0, 8.566262], [1.898234, 1.095946, 10.132523]]}}, "alignment": "type II, with electrons in ZrSe₂ and holes in MoSeTe, 0.28 eV apart", "barriers_from_first_into_second_eV": {"electron": -1.313, "hole": 0.796}, "stack": {"principal_strains": [[-0.011, -0.011], [0.0113, 0.0113]], "spacing_A": 3.654, "rigid_binding_meV_per_A2": 15.86, "rise_of_second_sheet_by_the_dipole_eV": 0.27, "before_relaxing": {"symbols": ["Se", "Mo", "Te", "Se", "Mo", "Te", "Se", "Mo", "Te", "Se", "Mo", "Te", "Se", "Mo", "Te", "Se", "Mo", "Te", "Se", "Mo", "Te", "Se", "Mo", "Te", "Se", "Mo", "Te", "Se", "Zr", "Se", "Se", "Zr", "Se", "Se", "Zr", "Se", "Se", "Zr", "Se", "Se", "Zr", "Se", "Se", "Zr", "Se", "Se", "Zr", "Se"], "cell": [[10.158409, 0.0, 0.0], [-5.079205, 8.79744, 0.0], [0.0, 0.0, 24.019999]], "positions": [[-0.0, 1.954987, 7.0], [0.0, 0.0, 8.606471], [-0.0, 1.954987, 10.458476], [-1.693068, 4.887467, 7.0], [-1.693068, 2.93248, 8.606471], [-1.693068, 4.887467, 10.458476], [-3.386136, 7.819947, 7.0], [-3.386136, 5.86496, 8.606471], [-3.386136, 7.819947, 10.458476], [3.386136, 1.954987, 7.0], [3.386136, 0.0, 8.606471], [3.386136, 1.954987, 10.458476], [1.693068, 4.887467, 7.0], [1.693068, 2.93248, 8.606471], [1.693068, 4.887467, 10.458476], [-0.0, 7.819947, 7.0], [-0.0, 5.86496, 8.606471], [-0.0, 7.819947, 10.458476], [6.772272, 1.954987, 7.0], [6.772272, 0.0, 8.606471], [6.772272, 1.954987, 10.458476], [5.079204, 4.887467, 7.0], [5.079204, 2.93248, 8.606471], [5.079204, 4.887467, 10.458476], [3.386136, 7.819947, 7.0], [3.386136, 5.86496, 8.606471], [3.386136, 7.819947, 10.458476], [4.663603, 1.007851, 17.019999], [6.840405, 1.426777, 15.453737], [5.389204, 3.10248, 13.887476], [3.938002, 4.778183, 17.019999], [6.114805, 5.197108, 15.453737], [4.663603, 6.872811, 13.887476], [1.0356, 2.264628, 17.019999], [3.212402, 2.683554, 15.453737], [1.761201, 4.359257, 13.887476], [3.212401, 8.548514, 17.019999], [0.31, 0.17, 15.453737], [9.017207, 1.845703, 13.887476], [0.309999, 6.03496, 17.019999], [2.486802, 6.453886, 15.453737], [1.0356, 8.129588, 13.887476], [7.566005, 3.521406, 17.019999], [-0.415601, 3.940331, 15.453737], [-1.866802, 5.616034, 13.887476], [-3.318004, 7.291737, 17.019999], [-1.141202, 7.710663, 15.453737], [2.486801, 0.588926, 13.887476]]}, "relaxed": {"symbols": ["Se", "Mo", "Te", "Se", "Mo", "Te", "Se", "Mo", "Te", "Se", "Mo", "Te", "Se", "Mo", "Te", "Se", "Mo", "Te", "Se", "Mo", "Te", "Se", "Mo", "Te", "Se", "Mo", "Te", "Se", "Zr", "Se", "Se", "Zr", "Se", "Se", "Zr", "Se", "Se", "Zr", "Se", "Se", "Zr", "Se", "Se", "Zr", "Se", "Se", "Zr", "Se"], "cell": [[10.158409, 0.0, 0.0], [-5.079205, 8.79744, 0.0], [0.0, 0.0, 24.245445]], "positions": [[0.000501, 1.954293, 7.00102], [0.000248, -0.000543, 8.622811], [0.004977, 1.956241, 10.489129], [-1.693782, 4.886801, 7.000298], [-1.692756, 2.929742, 8.619686], [-1.691663, 4.882407, 10.48348], [-3.386437, 7.819882, 7.001908], [-3.386738, 5.864428, 8.621408], [-3.386138, 7.817572, 10.495116], [3.386811, 1.955093, 7.00136], [3.384526, 0.000949, 8.621782], [3.387799, 1.957817, 10.493979], [1.693704, 4.887848, 7.0], [1.694837, 2.932833, 8.619145], [1.692298, 4.89142, 10.480737], [-0.000654, 7.820801, 7.000732], [-0.001244, 5.865484, 8.616662], [-0.004906, 7.818637, 10.488116], [6.771955, 1.954648, 7.001423], [6.771097, 0.000205, 8.621578], [6.772943, 1.953379, 10.49501], [5.079384, 4.887354, 7.001545], [5.080102, 2.932687, 8.622393], [5.079053, 4.887425, 10.494589], [3.386161, 7.820564, 7.001646], [3.387555, 5.866654, 8.620476], [3.383186, 7.822128, 10.493901], [4.663928, 1.007765, 17.245445], [6.840416, 1.42657, 15.698427], [5.386264, 3.102046, 14.140157], [3.938532, 4.778894, 17.244951], [6.115177, 5.196464, 15.697501], [4.665831, 6.871531, 14.140352], [1.034887, 2.263348, 17.245139], [3.213155, 2.68345, 15.698362], [1.761839, 4.355701, 14.152347], [3.212957, 8.548081, 17.24504], [0.310794, 0.169514, 15.695678], [9.01276, 1.846087, 14.143915], [0.308469, 6.034795, 17.243718], [2.486662, 6.455767, 15.697757], [1.040649, 8.13073, 14.14507], [7.565868, 3.520712, 17.244515], [-0.41409, 3.938893, 15.697662], [-1.86804, 5.621499, 14.149644], [-3.318113, 7.293595, 17.245064], [-1.142517, 7.71136, 15.697506], [2.486621, 0.58757, 14.140641]]}}, "notes_on_the_results": {"warnings": ["Whatever its alignment is said to be, the junction has next to no gap, by HSE06's or r²SCAN's edges or at the k-points of the strained stack. Electrons can then cross between the sheets, which the stack's coarse k-mesh counts badly, so the dipole, the barriers and the type of alignment are unreliable."]}, "run_times": ["r²SCAN+rVV10 relaxation of a free sheet in VASP, on 9×9 k-points (3 atoms): 276 s on 16 vCPUs (Intel Xeon).", "r²SCAN and HSE06 bands of a free sheet in VASP, on 18×18 k-points (3 atoms): 312 s on 16 vCPUs (Intel Xeon).", "r²SCAN bands of a free sheet with spin–orbit coupling in VASP, on 36×36 k-points (3 atoms): 416 s on 16 vCPUs (Intel Xeon).", "r²SCAN+rVV10 relaxation of a free sheet in VASP, on 8×8 k-points (3 atoms): 303 s on 16 vCPUs (Intel Xeon).", "r²SCAN and HSE06 bands of a free sheet in VASP, on 12×12 k-points (3 atoms): 206 s on 16 vCPUs (AMD EPYC).", "r²SCAN bands of a free sheet with spin–orbit coupling in VASP, on 24×24 k-points (3 atoms): 168 s on 16 vCPUs (AMD EPYC).", "r²SCAN+rVV10 search for the stack's spacing in VASP, on 2×2 k-points (48 atoms): 1,415 s on 16 vCPUs (AMD EPYC).", "r²SCAN+rVV10 relaxation of the stack in VASP, on 2×2 k-points (48 atoms): 1,460 s on 16 vCPUs (AMD EPYC).", "r²SCAN+rVV10 energy and dipole of the stack in VASP, on 2×2 k-points (48 atoms): 1,774 s on 16 vCPUs (AMD EPYC).", "r²SCAN+rVV10 energy and dipole of the stack's lower sheet in VASP, on 2×2 k-points (27 atoms): 421 s on 16 vCPUs (AMD EPYC).", "r²SCAN+rVV10 energy and dipole of the stack's upper sheet in VASP, on 2×2 k-points (21 atoms): 393 s on 16 vCPUs (AMD EPYC)."]}